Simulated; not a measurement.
{"formula": "BaPd2Sn", "space_group": "P6_3/mmc", "property": "relaxed structure and formation energy", "method": {"name": "r²SCAN", "program": "dft", "known_error": "On alloys and other crystals with few anions or none in our tests, it missed measured formation enthalpies by 0.05 eV per atom and volumes by 1.5% on average. Its competing phases and elements may have used any of our builds. Put on one zero, their energies agreed within 0.13 meV per atom in nine of ten, but about one magnetic run in fifty ended in another state."}, "notes": ["A learned potential took the relaxation's first steps, and DFT finished it. No distortion of lower symmetry was looked for, except any that an order of spins or orbitals brings, so the crystal may be unstable against one.", "The values with spin–orbit coupling rest on a further run, with no atom moved. All the others leave it out.", "The hull is built from a list of measured and predicted phases of these elements, in the same method. Most of those were relaxed by a learned potential and then loosely by DFT, which in a few left the potential's cell as it was.", "In our tests the cohesive energies of 22 transition metals missed by 0.4 eV per atom on average, and a compound carries its elements' errors in proportion.", "The states at the Fermi level are averaged over about 0.1 eV.", "The formation energy is relative to bcc Ba, fcc Pd (ferromagnetic in r²SCAN, unlike the real metal; the moments lower that metal by about 10 meV per Pd atom) and grey Sn.", "r²SCAN puts grey tin, the reference for Sn, about 0.1 eV per atom too far below white tin, the metal (against the real difference in Mehl et al., arXiv:2010.07168). So a metal's formation energy can be about 0.1 eV too high for each Sn atom, as our fit to measured intermetallics also finds, with a wide scatter. That changes its energy above the hull only where elemental Sn is a competing phase."], "structure": {"cell": {"a": 4.636, "c": 11.182}, "sites": [["Ba", "2c", "1/3", "2/3", 0.25], ["Pd", "4f", "1/3", "2/3", 0.5416], ["Sn", "2a", 0, 0, 0]], "relaxed_in": "r²SCAN", "before_relaxation": {"source": "a calculated one from the Alexandria database", "space_group": "P6_3/mmc", "cell": {"a": 4.66, "c": 11.326}, "sites": [["Ba", "2c", "1/3", "2/3", 0.25], ["Pd", "4f", "1/3", "2/3", 0.5437], ["Sn", "2a", 0, 0, 0]]}}, "values": {"formation_energy_eV_per_atom": -0.731, "energy_above_hull_meV_per_atom": 25, "cohesive_energy_eV_per_atom": 4.11, "band_gap_eV": 0.0, "states_at_fermi_level_per_eV_per_atom": 0.58, "unenhanced_sommerfeld_coefficient_mJ_per_K2_per_mol_of_atoms": 1.36, "density_g_per_cm3": 7.48, "volume_Å3_per_atom": 26.01, "magnetic_order": "none", "formation_energy_with_spin_orbit_eV_per_atom": -0.727, "band_gap_with_spin_orbit_eV": 0.0, "states_at_fermi_level_with_spin_orbit_per_eV_per_atom": 0.57, "dimensions_of_bonding": 3, "is_polar": false, "nearest_neighbours_Å": {"Pd–Sn": 2.72, "Ba–Pd": 3.26}, "neighbours": {"Ba": "8 Pd (2 at 3.26 and 6 at 3.55 Å) and 6 Sn at 3.87 Å", "Pd": "3 Sn at 2.72 Å, 3 Pd at 2.83 Å and 4 Ba (1 at 3.26 and 3 at 3.55 Å)", "Sn": "6 Pd at 2.72 Å and 6 Ba at 3.87 Å [icosahedron]"}, "lowest_mixture_of_other_formulas": [{"formula": "BaPd4Sn2", "space_group": "I4/mcm", "share_of_atoms": 0.438, "formation_energy_eV_per_atom": -0.66, "structure_is_from": "Alexandria"}, {"formula": "BaPdSn", "space_group": "P2_1/c", "share_of_atoms": 0.375, "formation_energy_eV_per_atom": -0.83, "structure_is_from": "OQMD"}, {"formula": "BaPd2", "space_group": "Fd-3m", "share_of_atoms": 0.188, "formation_energy_eV_per_atom": -0.648, "structure_is_from": "the Materials Project"}], "energy_above_that_mixture_meV_per_atom": -9}, "notes_on_the_results": {"notes": ["The crystal lies 25 meV per atom above another structure of this formula, one from Alexandria in space group Pmmn. That structure has a formation energy of −0.755 eV per atom and 26.0 Å³ per atom, and is listed with 8 atoms in its primitive cell. On its own mesh of k-points, that structure's gap is zero in r²SCAN.", "No lower state came from starting with parallel or opposed spins."]}, "run_times": {"relaxation_and_ground_state": ["The learned potential PET-MAD, first guess at the structure, which DFT may not use (8 atoms): 15 s on 4 vCPUs (AMD EPYC).", "r²SCAN single point, 9 runs (8 atoms): from 8 s (50 k-points, spin-polarised) to 27 s (256 k-points, spin-polarised, light settings) on 4 vCPUs (Intel Xeon), summing to 2.6 min.", "r²SCAN single point, 2 runs (16 atoms, 128 k-points, spin-polarised, light settings): 26 to 30 s each on 16 vCPUs (Intel Xeon).", "r²SCAN relaxation (8 atoms, 256 k-points, 5 steps): 40 s on 4 vCPUs (Intel Xeon).", "r²SCAN relaxation (8 atoms, 605 k-points, 4 steps): 12 s on 16 vCPUs (Intel Xeon).", "r²SCAN single point with band energies (8 atoms, 324 k-points, bands at 104 k-points): 36 s on 4 vCPUs (Intel Xeon).", "r²SCAN single point with density of states (8 atoms, 147 k-points, 1,176-point k-mesh for the density of states): 26 s on 4 vCPUs (Intel Xeon).", "r²SCAN+SOC single point with density of states (8 atoms, 147 k-points, 1,176-point k-mesh for the density of states): 11 s on 16 vCPUs (AMD EPYC).", "Together these used 39 vCPU-minutes."]}}